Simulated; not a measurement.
{"step": "IrCl(CO)3* + AlH3* → Ir(CO)3* + AlH3Cl*", "face": "IrAl(110)", "about": "Part of a network of reactions for the thermal atomic layer deposition of IrAl on itself. The slab was cut from the crystal at rev-vdW-DF2's lattice (a = 3.006 Å), and is 6.5 Å thick, with its lowest 50% of atoms held and Al and Ir outermost. In rev-vdW-DF2 it had the lowest surface energy, by only 1 to 3%, of 8 endings of 5 low-index faces that aren't polar, each in its smallest cell, at chemical potentials midway between those of the film's equilibria with its two neighbouring solids. In rev-vdW-DF2's tests of this slab with Cl, CO and an adatom, a finer k-mesh than the energies' moved an energy of adsorption by up to 0.04 eV (2.2%), a wider cell (where the site was the same) by 0.02 eV (1.0%), and more held layers by 0.08 eV (4.1%), where the percentages are of those energies' mean size.", "method": "Plane-wave PAW DFT in our DFT code. rev-vdW-DF2 made the structures and vibrations, from starts that learned potentials proposed, and r²SCAN+rVV10, optB88-vdW and RPBE are single points on those structures. optB88-vdW is close kin to rev-vdW-DF2, so their agreement shows little, and RPBE has no dispersion, so it binds large fragments too weakly. A star marks what is adsorbed. Each fragment is alone in its cell on a clean face, where a film that grows is crowded and rough. Energies are electronic, with no zero-point energy unless they say so. The slab is Al32Ir32, with its lowest 32 atoms held, in a cell of 1.02 nm² by 25 Å, with a dipole correction. Its k-mesh is 2×2 shifted for structures and 3×3 for energies, which are extrapolated from a Gaussian smearing of 0.2 eV. Each energy had a search for lower electronic states. rev-vdW-DF2's also tested for a magnet, and the other methods have spin only where it found one. Wavenumbers are with the slab held still, so by the reduced mass the stretch of a bond to one of its atoms is too low, by up to about half where that atom is much the lighter. Reactants and products are each at their lowest found, and apart, from runs that aren't among those timed here. For a metal complex that any cycle doses, a whole silane, H2, O2, O3 and N2O, that is only among the forms in which it lands from the gas. Atoms count as bonded within 1.22 times the sum of their covalent radii plus 0.1 Å, and hollows of different stacking aren't told apart.", "search": "The learned potential PET-MAD began 36 scans and 80 guesses with the bonds half made, and refined the lowest. Another learned potential climbed from 32 copies of the lowest tops. A second search began from a low pose of IrCl(CO)3* that DFT had relaxed. DFT tried 2 of the lowest paths, and a lower one may exist. Moves between sites and conformers are taken to be faster than the step. One calculator jumped between all these structures, which is the likely cause of any warning on its trajectory's energy.", "known_errors": ["Against 15 barriers of small molecules on Ru, Rh, Ir and NiAl, derived from measurements (three are those of functionals that match molecular beams, one of them RPBE), the mean absolute error was 0.41 eV (46% of the mean size) in rev-vdW-DF2, 0.50 (55%) in r²SCAN+rVV10, 0.35 (39%) in optB88-vdW and 0.16 (18%) in RPBE. On average rev-vdW-DF2 put the 7 from the gas 0.56 eV (77%) too low, the 5 splittings on the surface 0.29 eV (31%) too low and the 3 recombinations 0.28 eV (22%) too high. In rev-vdW-DF2, 29 differences between them of over 0.2 eV (0.87 on average) were 58% off, and 86% had the right sign. So rev-vdW-DF2 missed our pass mark (0.2 eV and 25%, with differences under 50% off and 85% right in sign). RPBE met it. Trends between faces are barely tested. No measured case had a halogen, a precursor or a large ligand, or was on Mo or a silicide.", "In all 26 whole reactions that were checked against tabulated enthalpies (of metal halides, carbonyls and RuO₄), all four methods put the way from the gaseous precursor to the film too far uphill, by a mean 1.6 to 1.9 eV a molecule (47% to 57% of the mean size). Their spread doesn't show this error, and how it's shared among the steps is unknown.", "A random 162 steps were searched again on PET-MAD alone, about three times as hard and from another seed. In rev-vdW-DF2 its top was over 0.1 eV lower (about 14% of a typical barrier) in 24, and that much higher in 11. Only 10 of the lower ones were converged saddles that lead to the products, and those were at most 0.5 eV lower.", "As a test of the program alone, VASP made r²SCAN+rVV10 single points on the same structures for 1099 steps of smaller fragments without spin. Its barriers differed from our DFT code's by a mean 0.004 eV (0.6% of their mean size), and by at most 0.03."], "outcome": "On the lowest proposed path DFT couldn't converge this step's saddle, so the barrier is only an estimate, which may be too high or too low. The top is no stationary point: DFT relaxed it with its reacting coordinates held where PET-MAD's path was highest, and with springs on any other bond within the adsorbate that was about to part. Its distances from the slab were held too, as a first relaxation slid away from that point or was otherwise unsound. ", "reaction_energy_eV": {"rev-vdW-DF2": -1.01, "r²SCAN+rVV10": -0.93, "optB88-vdW": -1.11, "RPBE": -1.29, "range": "0.36 eV, 33% of their mean size (0.18 eV without RPBE)", "signs": "agree"}, "in_rev-vdW-DF2": {"apart": {"IrCl(CO)3*": "Ir to 1 Al and 2 Ir; C to 1 Al and 1 Ir; O to 1 Al; C to 1 Ir; Cl to 1 Al and 1 Ir", "AlH3*": "Al to 2 Al and 2 Ir; H to 1 Ir (×2)", "AlH3Cl*": "Al to 2 Al and 2 Ir; Cl to 1 Al; H to 1 Ir (×2)", "Ir(CO)3*": "Ir to 2 Al and 2 Ir; C to 1 Ir (×2)"}, "at_the_top": {"bonds_to_the_slab_Å": {"Ir1–Ir(s)": [2.82, 2.9], "Ir1–Al(s)": [2.84], "C2–Ir(s)": [1.94], "C4–Ir(s)": [1.96], "C4–Al(s)": [2.45], "O5–Al(s)": [2.05], "Al9–Ir(s)": [2.42, 2.46], "Al9–Al(s)": [2.71, 3.15], "H10–Ir(s)": [1.65], "H12–Ir(s)": [1.65]}, "own_bonds_Å": {"Ir1–C2": 2.28, "C2–O3": 1.18, "Ir1–C4": 2.02, "C4–O5": 1.24, "Ir1–C6": 1.88, "C6–O7": 1.15, "Ir1–Cl8": 2.25, "Al9–H10": 1.9, "Al9–H11": 1.58, "Al9–H12": 1.9}, "bader_charge_e": -0.27, "bader_charges_e": {"Ir1": 0.38, "C2": 0.77, "O3": -1.11, "C4": 0.56, "O5": -1.24, "C6": 1.02, "O7": -1.06, "Cl8": -0.42, "Al9": 2.08}, "work_function_eV": {"clean": 5.22, "with_it": 5.35}, "d_band_centre_of_the_bonded_atoms_when_clean_eV": -1.69, "largest_move_of_a_slab_atom_Å": 0.32}}, "run_times": ["a search for a fragment's poses with the learned potential PET-MAD (72 atoms): 858 s on 16 vCPUs (AMD EPYC).", "a search for a step's saddles with the learned potential PET-MAD, 2 runs (76 atoms): 1,527 to 2,606 s each on 16 vCPUs (Intel Xeon).", "rev-vdW-DF2 search for a saddle and its ends in our DFT code, with the learned potential PET-MAD choosing the steps (76 atoms): 888 s on 16 vCPUs (Intel Xeon).", "rev-vdW-DF2 relaxation of a slab in our DFT code (64 atoms): 18 s on 16 vCPUs (AMD EPYC).", "rev-vdW-DF2 single point on a slab in our DFT code, with a search for lower electronic states, 3 runs (64 to 76 atoms): 13 to 241 s each on 16 vCPUs (AMD EPYC).", "r²SCAN+rVV10 single point on a slab in our DFT code, with a search for lower electronic states, 2 runs (64 to 76 atoms): 79 to 176 s each on 16 vCPUs (AMD EPYC, Intel Xeon).", "optB88-vdW single point on a slab in our DFT code, with a search for lower electronic states, 2 runs (64 to 76 atoms): 30 to 138 s each on 16 vCPUs (AMD EPYC, Intel Xeon).", "RPBE single point on a slab in our DFT code, with a search for lower electronic states, 2 runs (64 to 76 atoms): 19 to 27 s each on 16 vCPUs (AMD EPYC).", "searches for saddles and their ends with a learned potential, and not DFT (76 atoms): 44 s on one shared H100.", "rev-vdW-DF2 relaxation of a held top in our DFT code, with the learned potential PET-MAD choosing the steps (76 atoms): 61 s on 16 vCPUs (AMD EPYC).", "rev-vdW-DF2 force constants of an adsorbate by finite differences in our DFT code, 2 runs (76 atoms): 455 to 1,097 s each on 16 vCPUs (AMD EPYC, Intel Xeon)."]}